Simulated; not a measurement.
{"formula": "Hf3WFe8", "space_group": "R3m", "property": "magnetic ground state among collinear orders", "method": {"name": "r²SCAN", "program": "dft", "known_error": "On metals of V to Ni other than oxides and halides in our tests, it told rightly whether a magnet has a net moment or is an antiferromagnet in 82 of 96, made strong magnets' net moments 14% too large on average, and gave moments to 13 of 22 that have no magnetic order. Its competing phases and elements may have used any of our builds. Put on one zero, their energies agreed within 0.13 meV per atom in nine of ten, but about one magnetic run in fifty ended in another state."}, "notes": ["The moments are spins alone, and a site's is that within a sphere whose radius is about 0.4 of its atom's shortest bond.", "A label such as Hf1 counts that element's sites, in the structure's order.", "The values with spin–orbit coupling rest on a further run, with no atom moved and the spins started along c. All the others leave it out.", "The polarisation is averaged over about 0.1 eV.", "Moments that are too large can reverse the polarisation's sign, as they do in iron.", "r²SCAN puts the magnetic metals Cr, Fe and Co too low in energy beside many of their compounds, so one that has been made can seem unstable, most of all where that element is among its competing phases.", "In our tests r²SCAN made most magnetic metals' net moments too large, a few by over half. A weak moment can be several times too large, and even a large one may not be real."], "caution": "Some of these results are doubtful; see the notes after them.", "structure": {"cell": {"a": 4.919, "c": 24.125}, "sites": [["Hf", "3a", 0, 0, 0], ["Hf", "3a", 0, 0, 0.1269], ["Hf", "3a", 0, 0, 0.5052], ["W", "3a", 0, 0, 0.6289], ["Fe", "3a", 0, 0, 0.3143], ["Fe", "3a", 0, 0, 0.8151], ["Fe", "9b", 0.1671, 0.8329, 0.3974], ["Fe", "9b", 0.1671, 0.8329, 0.8988]], "relaxed_in": "r²SCAN", "starting_structure": "a calculated one from the Alexandria database"}, "values": {"magnetic_order": "ferrimagnetic", "kind_of_order_is_decided_in_this_method": true, "net_moment_μB_per_formula_unit": 16.31, "magnetisation_T": 1.13, "site_moments_μB": {"Hf1": -0.31, "Hf2": -0.58, "Hf3": -0.48, "W": 0.04, "Fe1": 2.51, "Fe2": 2.38, "Fe3": 2.47, "Fe4": 2.48}, "spin_polarisation_at_fermi_level_percent": 6, "with_spin_orbit": {"sizes_of_spin_moments_μB": {"Hf": {"from": 0.31, "to": 0.57}, "Fe": {"from": 2.37, "to": 2.5}}, "net_spin_moment_μB_per_formula_unit": 16.28}, "without_it_on_the_same_k_points": {"sizes_of_spin_moments_μB": {"Hf": {"from": 0.31, "to": 0.58}, "Fe": {"from": 2.37, "to": 2.51}}, "net_spin_moment_μB_per_formula_unit": 16.27}, "list_of_orders": [{"order": "parallel spins on Fe1, Fe2, Fe3 and Fe4 with Hf2 opposed", "energy_meV_per_magnetic_atom": 0}, {"order": "spins opposed in all of the Fe1–Fe4 pairs at 2.44 Å, none of the Fe1–Fe3 pairs at 2.46 Å, none of the Fe2–Fe4 pairs at 2.47 Å and none of the Fe2–Fe3 pairs at 2.48 Å", "energy_meV_per_magnetic_atom": 21}, {"order": "spins opposed in none of the Fe1–Fe4 pairs at 2.44 Å, all of the Fe1–Fe3 pairs at 2.46 Å, none of the Fe2–Fe4 pairs at 2.47 Å and none of the Fe2–Fe3 pairs at 2.48 Å", "energy_meV_per_magnetic_atom": 39}]}, "ground_state": {"method": "r²SCAN", "program": "dft", "energy_above_hull_meV_per_atom": 72}, "notes_on_the_results": {"notes": ["By their coarse meshes of k-points, the list's energies can be several meV off.", "This is the lowest state found from 26 collinear starts. The list's distances and energies, per Fe, are from rougher runs with fewer k-points, on the structure relaxed from parallel spins. With the two compared states relaxed and with the full k-points, the best other state whose large spins aren't parallel lies 18.0 meV per Fe higher. The best other state turns over less often than the simplest orders do, as with two layers up and two down, or unevenly, as with one spin in four. Against parallel spins, the lowest of the simplest lies at +84 meV per Fe with the full k-points. The list leaves out further states, from +71 up."]}}